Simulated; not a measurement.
{"formula": "Y6Ge2TeS3", "space_group": "C2/m", "property": "plasma frequency and Fermi velocity", "method": {"name": "r²SCAN", "program": "The DFT code and BoltzTraP2 26.3.1", "known_error": "In our tests on 28 metals, its plasma frequencies missed the measured ones by 13% in the median and were mostly too high, most of all in the magnets Fe and FeSn, at 1.7 and 2.6 times the measured."}, "notes": ["BoltzTraP2 interpolated the bands from 1453 irreducible k-points. The sums over the Fermi surface are at 300 K, without spin–orbit coupling. The plasma frequency is Drude's, unscreened. All electrons are taken to have one mean free path λ, which isn't calculated. Correlations that make electrons heavier are left out."], "values": {"plasma_frequency_eV": 3.48, "rms_fermi_velocity_1e5_m_per_s": 6.45, "resistivity_times_mean_free_path_1e-16_ohm_m2": 26.9, "lowest_plasma_frequency_eV": 2.83, "highest_plasma_frequency_eV": 3.86, "resistivity_times_mean_free_path_along_best_axis_1e-16_ohm_m2": 21.3, "resistivity_times_mean_free_path_along_worst_axis_1e-16_ohm_m2": 39.1}, "structure": {"cell": {"a": 17.722, "b": 4.083, "c": 8.196, "beta": 102.44}, "sites": [["Y", "4i", 0.1681, 0, 0.5817], ["Y", "4i", 0.1747, 0, 0.0975], ["Y", "4i", 0.4964, 0, 0.7236], ["Ge", "4i", 0.3335, 0, 0.6661], ["Te", "2a", 0, 0, 0], ["S", "2c", 0, 0, 0.5], ["S", "4i", 0.3362, 0, 0.1644]], "relaxed_in": "r²SCAN", "starting_structure": "a calculated one from the Alexandria database"}, "ground_state": {"method": "r²SCAN", "program": "dft", "energy_above_hull_meV_per_atom": 52, "magnetic_order": "none"}, "notes_on_the_results": {"notes": ["The plasma frequency is 3.86 eV along b, 3.65 at 6° from a and 2.83 at 6° from the normal to the ab plane, with a root mean square of 3.48. On their own k-mesh, these sums have 0.27 states per eV and atom at the Fermi level.", "The resistivity times λ is 21.3 × 10⁻¹⁶ Ω m² along b, 25.7 at 4° from the normal to the bc plane and 39.1 at 4° from c, with a harmonic mean of 26.9."]}, "run_times": {"this_property": ["r²SCAN single point with band energies, 7 runs (12 atoms, 160 k-points): from 12 s (bands at 82 k-points) to 48 s (bands at 1,453 k-points) on 16 vCPUs (AMD EPYC), summing to 2.7 min.", "BoltzTraP2, band interpolation and Boltzmann transport, 4 runs (12 atoms, 3 bands): from 4 s (82 irreducible k-points) to 11 s (1,453 irreducible k-points) on 4 vCPUs (AMD EPYC), summing to 24 s.", "Together these used 45 vCPU-minutes."]}}